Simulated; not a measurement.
{"formula": "CsBBr3", "space_group": "Pnnm", "property": "Bader charges", "method": {"name": "r²SCAN+rVV10, with Bader's analysis of the density", "program": "our DFT code", "known_error": "In our tests on over 100 crystals, our DFT code's and VASP's mean charges of an element differed by 0.01 e in the median, and by about 0.3 e at most, in perchlorates, where our DFT code's match a calculation with all the electrons."}, "notes": ["A Bader charge is not an oxidation state: in a salt it's usually smaller, and in an alloy it also counts how the atoms share the space.", "Our own script averages the atoms' charges, and gives any maximum of the density on a bond between two like atoms of a non-metal or metalloid to those atoms.", "The remaining notes are on the crystal's structure and ground state.", "The gap of a halide in r²SCAN+rVV10 is typically 25 to 35% too narrow, by our tests."], "values": {"mean_charges_e": {"Cs": 0.85, "B": 1.04, "Br": -0.63}, "mean_basin_volumes_Å3": {"Cs": 36.6, "B": 5.7, "Br": 36.2}}, "structure": {"cell": {"a": 7.752, "b": 10.601, "c": 7.376}, "sites": [["Cs", "4g", 0.0157, 0.2455, 0], ["B", "4g", 0.4091, 0.5448, 0], ["Br", "4g", 0.467, 0.7351, 0], ["Br", "8h", 0.2419, 0.0087, 0.2747]], "relaxed_in": "r²SCAN+rVV10", "starting_structure": "a calculated one from the Alexandria database"}, "ground_state": {"method": "r²SCAN+rVV10", "program": "our DFT code", "energy_above_hull_meV_per_atom": 5, "magnetic_order": "none"}, "run_times": {"this_property": ["Our DFT code, r²SCAN+rVV10 single point with Bader charges (20 atoms, 72 k-points): 18 s on 16 vCPUs (Intel Xeon)."]}}